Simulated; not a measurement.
{"formula": "Mg2Mo3O8", "space_group": "P6_3mc", "property": "point defect", "of": {"defect": "Cr on Mg's site", "site": ["Mg", "2b", "1/3", "2/3", 0]}, "method": {"name": "HSE06 supercell at one k-point, with the atoms held where r²SCAN left them after a search in PBEsol, and corrected for its size", "program": "VASP 6.6.1, with our DFT code for the band gap and the permittivities, and pydefect 0.10.1 for the correction", "known_error": "Twelve levels of V to Ni in five semiconductors, none an oxide or halide, lay 0.2 eV too near the valence band on average and up to 0.75."}, "notes": ["Only the nearest neighbours are listed, so longer bonds may be left out.", "The remaining notes are on the crystal's structure and ground state.", "A real form can lie above another if it is made at high pressure or temperature. DFT can also misrank two forms, as r²SCAN puts rutile above anatase, and hcp Co above bcc."], "caution": "Some of these results are doubtful; see the notes after them.", "values": {"host_band_gap_eV": 1.9, "stable_charges": [3, 1, 0], "further_charges_may_be_stable": true, "transition_levels": [{"charges": "+3/+1", "above_valence_band_eV": 0.44, "below_conduction_band_eV": 1.46}, {"charges": "+1/0", "above_valence_band_eV": 1.46, "below_conduction_band_eV": 0.45}]}, "structure": {"cell": {"a": 5.752, "c": 10.338}, "sites": [["Mg", "2b", "1/3", "2/3", 0], ["Mg", "2b", "1/3", "2/3", 0.3947], ["Mo", "6c", 0.1826, 0.8174, 0.6799], ["O", "2a", 0, 0, 0.0836], ["O", "2b", "1/3", "2/3", 0.8172], ["O", "6c", 0.1688, 0.8312, 0.2729], ["O", "6c", 0.4836, 0.5164, 0.5492]], "relaxed_in": "r²SCAN", "starting_structure": "a calculated one from the Materials Project"}, "ground_state": {"method": "r²SCAN", "program": "our DFT code", "energy_above_hull_meV_per_atom": 59, "magnetic_order": "none"}, "notes_on_the_results": {"notes": ["Charges from +4 to −2 were calculated, in a supercell of 78 atoms whose images lie 10.0 Å apart. There, at one mean-value k-point, away from Γ, VASP relaxed 38 defect structures with PBEsol, and then, with r²SCAN, the best at each charge that the defect held. A relaxation stops, often at its first step in the second functional, once it is predicted to gain under 4 meV more in the first or 8 meV in the second, and that gain is counted. One that runs out of steps may have up to 50 meV left. The size correction (after Kumagai and Oba) uses a static permittivity of 7 to 21 by axis. Of two sites it is on the one that is lowest at a charge of +4, by 0.31 eV in PBEsol. Its other charges were started only there, and on another site its levels may differ.", "VASP then ran HSE06 on seven of the defect's structures and on the perfect cell, with the atoms held. Those are the states that were stable in r²SCAN or might become so, with any other spin that lay lowest in PBEsol but that neither of the two could hold, and the hybrid hasn't tested any other charge. The valence-band top is the perfect cell's highest level, moved by r²SCAN's step from its k-point to the true top, and the gap of 1.9 eV is HSE06's by our DFT code.", "As the Fermi level rises through the gap, the defect's charge goes from +3 to +1, then 0. (+3/+1) lies 0.44 eV above the valence-band top and 1.46 eV below the conduction-band bottom. It takes more than one electron at once (negative U), and there the charge +2 lies 0.10 eV higher. (+1/0) lies 1.46 eV above the valence-band top and 0.45 eV below the conduction-band bottom. No negative state was found to be stable in the gap (though the crossing (0/−1) lies only 0.27 eV inside the conduction band).", "Counting from the valence-band top, the study from r²SCAN's energies, in the same gap, has (+3/+2) at 0.57 eV; (+2/+1) at 0.76 eV; (+1/0) at 1.28 eV.", "At a charge of +3, with three unpaired electrons and 55% of the atoms' spin on one Cr, it has 4 O at 1.79 Å, where Mg had 4 O at 1.89 Å. At a charge of +1, with three unpaired electrons and 91% of the atoms' spin on one Cr, it has 4 O at 1.83 to 1.87 Å, where Mg had 4 O at 1.89 Å. At a charge of 0, with four unpaired electrons and 69% of the atoms' spin on one Cr, it has 4 O at 1.83 to 1.87 Å, where Mg had 4 O at 1.89 Å.", "At a charge of +4, HSE06 leaves a force of 1.0 eV/Å, net of any in the perfect cell, on an atom of a localised state that misses being stable by 0.37 eV, so that state might gain up to some tenths of an eV by relaxing.", "Where Cr has a partly filled d or f shell, its levels are less sure, since its structures and spins come from semilocal functionals, and a hybrid too can misplace such a shell. At a charge of −2 a state with two unpaired electrons lay lowest in PBEsol, but had some of its charge in a band. So the one that was kept, with no unpaired electrons, may be an excited state, and that charge more stable than it seems.", "These further numbers aren't settled. A state at a charge of −2 isn't counted, since a carrier is held only weakly or loosely, and a distortion that wasn't calculated might trap it. If it is counted, then by HSE06's own states, at +4, +3, +2, +1, 0, −1 and −2, the uncounted state at a charge of −2 misses being stable by 0.40 eV. The energy of so spread an electron depends on the cell. At its one k-point, the perfect crystal's lowest empty level lies 0.06 eV above the conduction-band bottom, and the electron gains up to 0.15 eV by exchange with itself.", "The remaining notes are on the crystal's structure and ground state.", "The crystal lies 59 meV per atom above another structure of this formula, one from our own calculations in space group P6_3mc too but with its atoms arranged differently.", "At its size, the gap in r²SCAN is typically 20 to 40% too narrow, by our tests, and can be under half the real one."]}, "run_times": {"this_property": ["Our DFT code, r²SCAN single point (26 atoms, 48 k-points): 7 s on 4 vCPUs (AMD EPYC).", "Our DFT code, HSE06 single point with band energies (26 atoms, 75 k-points, bands at 2 k-points): 2.0 min on 16 vCPUs (AMD EPYC).", "Our DFT code, r²SCAN single point with band energies (26 atoms, 75 k-points, bands at 4 k-points): 11 s on 4 vCPUs (AMD EPYC).", "Our DFT code, r²SCAN DFPT Γ-point phonons, permittivity and Born charges with their ground state (26 atoms, 108 k-points, further k-points of its own for the field's response): 1.9 min on 16 vCPUs (AMD EPYC).", "pydefect, finite-size charge corrections, 49 runs: 2 to 4 s each on 4 vCPUs (AMD EPYC), summing to 1.9 min.", "Its runs, timed or not, include those on the perfect crystal, and the semilocal search for the defect's structures."]}}